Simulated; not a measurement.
{"formula": "LaYO3", "space_group": "Pnma", "property": "point defect", "of": {"defect": "F on O's site", "site": ["O", "8d", 0.1937, 0.569, 0.692]}, "method": {"name": "r²SCAN supercell at one k-point, searched from several starting structures in PBEsol, relaxed in VASP, given its energies by single points in our DFT code, corrected for its size, and set against HSE06's band edges, with VASP's changes of energy in a larger supercell of 200 atoms", "program": "VASP 6.6.1 for the supercells' structures, with our DFT code for their energies, our DFT code for the band edges and the permittivity, and pydefect 0.10.1 for the correction", "known_error": "Twenty donors' levels were 0.15 eV from measured ones on average, but the seven deeper than 0.1 eV were 0.4 off and the worst 1.4; formation energies were 0.5 eV off for Schottky and Frenkel pairs, nearly all in halides, and a like calculation of neutral oxygen vacancies was 0.8 eV off; those tests had no larger supercell. All those tests but the oxygen vacancies' had VASP's energies for the supercells, and not our DFT code's. The cells weren't relaxed again in our DFT code, which would usually change the energies only slightly. A capture's relaxation and emission peak are more sensitive to that."}, "notes": ["A charge more negative than −1 would be unusual for this defect, and isn't counted. Its last electrons may be trapped on the host's atoms beside it. Whether a charge more negative than −1 is stable isn't known, since that turns on an energy that this method can't give.", "The remaining notes are on the crystal's structure and ground state.", "The gap in r²SCAN is typically 20 to 30% too narrow, by our tests."], "caution": "Some of these results are doubtful; see the notes after them.", "structure": {"cell": {"a": 6.089, "b": 8.526, "c": 5.884}, "sites": [["La", "4c", 0.049, 0.25, 0.4843], ["Y", "4a", 0, 0, 0], ["O", "4c", 0.4405, 0.25, 0.6296], ["O", "8d", 0.1937, 0.569, 0.692]], "relaxed_in": "r²SCAN", "starting_structure": "a calculated one from the Materials Project"}, "values": {"host_band_gap_eV": 6.31, "stable_charges": [1, 0, -1], "further_charges_may_be_stable": true, "transition_levels": [{"charges": "+1/0", "above_valence_band_eV": 5.32, "below_conduction_band_eV": 0.99}, {"charges": "0/-1", "above_valence_band_eV": 5.32, "below_conduction_band_eV": 0.99}], "formation_energy_with_fermi_level_at_valence_band_top_eV": {"+1": -3.9, "0": 1.42, "-1": 6.74}, "formation_energy_with_fermi_level_in_mid_gap_eV": -0.75, "growth_for_these_energies": {"favours_the_defect": "most", "chemical_potentials_from_elements_at_0_K_eV": {"F": -6.34, "O": -6.14}, "in_equilibrium_with": ["the phases into which the crystal would decompose, in its place", "elemental La", "solid La₂O₃ from the Materials Project", "solid LaOF from the Materials Project"]}, "unpaired_electrons": {"+1": 0, "0": 1, "-1": 0}, "capture_of_a_carrier": {"charge_before": 0, "captures": "hole", "zero_phonon_line_eV": 5.32, "relaxation_energy_eV": 1.52, "mean_phonon_energy_meV": 36, "huang_rhys_factor": null, "classical_barrier_to_nonradiative_capture_eV": 2.38, "emission_peak_if_radiative_eV": 3.8, "emission_width_at_300_K_eV": 0.71}}, "ground_state": {"method": "r²SCAN", "program": "our DFT code", "energy_above_hull_meV_per_atom": 16, "magnetic_order": "none"}, "notes_on_the_results": {"notes": ["Charges from +1 to −3 were calculated, in a supercell of 80 atoms whose images lie 11.8 Å apart. There, at one mean-value k-point, away from Γ, VASP relaxed 55 defect structures with PBEsol, and then, with r²SCAN, the best at each charge that the defect held. A relaxation stops, often at its first step in the second functional, once it is predicted to gain under 4 meV more in the first or 8 meV in the second, and that gain is counted. One that runs out of steps may have up to 50 meV left. The size correction (after Kumagai and Oba) uses a static permittivity of 29 to 58 by axis. Each of two sites of O had its own search through the charges. The numbers here are for the site O2, on which the defect costs least in r²SCAN, to within 0.05 eV, at a charge of 0.", "Aligned by the mean electrostatic potential, HSE06's valence-band top lies 0.73 eV below r²SCAN's, and its conduction-band bottom 0.56 eV above r²SCAN's, whose gap is 5.02 eV with the supercell's settings. Unless it is said below, a deep level stays put while those edges move, so its depth changes by that edge's shift.", "The formation energies and levels are from single points in our DFT code with r²SCAN, at the same k-point, on the structures that VASP relaxed: the perfect cell's and the defect's at charges of +1, 0, −1, −2 and −3. The elements' energies are our DFT code's too, as the chemical potentials are. The structures, the spins, the orbitals that decide which states count, the changes in the larger supercell and the relaxation that follows a capture are VASP's. So are r²SCAN's own gap and band edges above, and the energy by which the perfect crystal traps a carrier, which therefore compares only roughly with the energies here. Any other structure's energy is VASP's, plus the two codes' difference at the nearest of those charges.", "With r²SCAN, VASP also relaxed the states that are stable or nearly so in a larger supercell, of 200 atoms whose images lie 15.8 Å apart, and corrected them likewise. That changed their energies by −0.02 eV at +1, +0.10 eV at 0, +0.17 eV at −1, +0.07 eV at −2 and +0.05 eV at −3. The results include those changes, while the structures, the relaxation that follows a capture and any other state's energy are the first cell's. Counting from the valence-band top, the first cell alone gave (+1/0) at 5.21 eV; (0/−1) at 5.25 eV; (−1/−3) at 5.48 eV. Not all of that is settled. A still larger cell might move (+1/0) and (−1/−2) by up to as much again, either way.", "At a charge of +1, it has 2 Y at 2.35 Å and 2 La at 2.58 to 2.86 Å, where O had 2 Y at 2.25 Å and 2 La at 2.38 to 2.79 Å. At a charge of 0, with one unpaired electron and 73% of the atoms' spin on one La and two Y, it has 2 Y at 2.40 Å, 2 La at 2.53 Å and 3 O at 2.85 to 2.90 Å, where O had 2 Y at 2.25 Å and 2 La at 2.38 to 2.79 Å (of which 1 La is now 3.99 Å away), and lies 0.9 Å off the site. At a charge of −1, it has 2 La at 2.42 to 2.53 Å, 2 Y at 2.44 Å and 4 O at 2.71 to 2.93 Å, where O had 2 Y at 2.25 Å and 2 La at 2.38 to 2.79 Å (of which 1 La is now 4.21 Å away), and lies 1.2 Å off the site. At a charge of −2, with one unpaired electron and 66% of the atoms' spin on two La and one Y, it has 2 Y at 2.41 to 2.46 Å, 2 La at 2.44 to 2.52 Å and 3 O at 2.68 to 2.84 Å, where O had 2 Y at 2.25 Å and 2 La at 2.38 to 2.79 Å (of which 1 La is now 4.22 Å away), and lies 1.2 Å off the site. At a charge of −3, with two unpaired electrons and 46% of the atoms' spin on two La and one Y, it has 2 Y at 2.35 Å, 2 La at 2.46 Å and 2 O at 2.47 to 2.56 Å, where O had 2 Y at 2.25 Å and 2 La at 2.38 to 2.79 Å (of which 1 Y is now 3.54 Å away), and lies 1.7 Å off the site, and one O atom has moved 0.9 Å away from the defect's site.", "These energies put the crystal 16 meV per atom above its competing phases of other formulas, which is within the functional's error, so it is taken as level with them, which narrows the chemical potentials' range or fixes them.", "At a charge of 0 the defect can capture a hole from the valence-band top, which frees 5.32 eV. The atoms then move, by 14.3 amu^½ Å in mass-weighted distance, and give 1.52 eV to phonons, so the emission peaks at 3.80 eV. Of that relaxation, 0.36 eV is the correction for the cell's size, mostly for the ions' polarisation beyond it. The motion and its forces are only those within the cell. By the forces that set off that motion, the phonons' mean energy is 36 meV, and so the Huang–Rhys factor is 42. That makes the band 0.55 eV wide at half its height in the cold, and 0.71 eV at 300 K. The two states' parabolas cross 2.4 eV up, which is the classical barrier to capture without light. Any error in HSE06's gap passes into these energies. Stiff modes rule the phonons' mean energy, and far softer ones the atoms' motion, so that Huang–Rhys factor can't be trusted. The hole is taken from its band's edge, though by this method it first traps itself in this crystal, by 0.43 eV, which would lower the zero-phonon line by as much. In our tests in GaN, this method's emission peaks were 0.15 to 0.9 eV too low.", "The spin isn't settled, since in the first supercell, with no unpaired electrons the charge of −3 lies only about 0.14 eV higher than with two. Much of the conduction-band bottom lies on La, whose 4f levels r²SCAN misplaces, so the defect's levels are less sure than usual.", "The levels on the other site are only for information, and are from r²SCAN's energies in the first supercell, counted from HSE06's valence-band top. On O1 it costs as much in mid-gap, and has (+1/−1) at 5.32 eV; (−1/−3) at 5.52 eV.", "These numbers aren't settled, and are only for information. With the Fermi level at the valence-band top, the formation energy came out at 12.12 eV at a charge of −2 and 17.58 eV at −3. Counted from the valence-band top, the runs put the level (−1/−2) at 5.38 eV and the level (−2/−3) at 5.46 eV.", "F₂ and O₂ are taken as no richer than at 1000 K and 1 bar, and all else is at 0 K. With the Fermi level less than 3.90 eV above the valence-band top its energy is below zero, so it would form until it had pushed the Fermi level back.", "The charge 0 is stable by only 0.01 eV, which is within this method's error, so it may not be stable at all. Each charge's spin was chosen at a k-point that splits degenerate levels, and in PBEsol unless another came close there, so a higher one may be the true one. Only the nearest neighbours are listed, so longer bonds may be left out. An element's sites are numbered in the order in which the structure lists them. HSE06 often makes so wide a gap too narrow, by a few tenths of an eV or, in the widest, by over 2 eV, so levels may lie further from one edge or both than is given, and one just inside the true gap may be missed. The edges' error also passes into the formation energies of charged states, and of those with a shallow or localised carrier."]}, "run_times": {"this_property": ["Our DFT code, r²SCAN single point, 7 runs: from 6 s (20 atoms, 36 k-points) to 93 s (80 atoms, 1 k-point, spin-polarised, charged cell) on 4 vCPUs, summing to 5.0 min.", "Our DFT code, HSE06 single point with band energies (20 atoms, 24 k-points, bands at 8 k-points): 1.9 min on 16 vCPUs (AMD EPYC).", "Our DFT code, r²SCAN single point with band energies (20 atoms, 64 k-points, bands at 4 k-points): 11 s on 4 vCPUs (AMD EPYC).", "Our DFT code, r²SCAN DFPT Γ-point phonons, permittivity and Born charges with their ground state (20 atoms, 36 k-points, further k-points of its own for the field's response): 5 s on one H100 GPU.", "pydefect, finite-size charge corrections, 72 runs: 2 to 4 s each on 4 vCPUs, summing to 2.8 min.", "Its runs, timed or not, include those on the perfect crystal, and any on an element, but not those behind its hull of competing phases."]}}